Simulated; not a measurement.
{"formula": "Sc3MgO", "space_group": "Pm", "property": "magnetic ground state among collinear orders", "method": {"name": "r²SCAN", "program": "dft", "known_error": "On metals with no moment on V to Ni or in an f shell in our tests, it told rightly whether a magnet has a net moment or is an antiferromagnet in 4 of 7, gave moments to 7 of 18 that have no magnetic order, and made weak magnets' moments several times too large. Its competing phases and elements may have used any of our builds. Put on one zero, their energies agreed within 0.13 meV per atom in nine of ten, but about one magnetic run in fifty ended in another state."}, "notes": ["The moments are spins alone, and a site's is that within a sphere whose radius is about 0.4 of its atom's shortest bond.", "A label such as Sc2 counts that element's sites, in the structure's order.", "The polarisation is averaged over about 0.1 eV."], "caution": "Some of these results are doubtful; see the notes after them.", "values": {"magnetic_order": "ferromagnetic", "kind_of_order_is_decided_in_this_method": false, "net_moment_μB_per_formula_unit": 0.28, "magnetisation_T": 0.032, "site_moments_μB": {"Sc2": 0.04, "Sc3": 0.05, "Sc4": 0.03}, "spin_polarisation_at_fermi_level_percent": 8, "list_of_orders": [{"order": "parallel spins", "energy_meV_per_magnetic_atom": 0}, {"order": "no moments", "energy_meV_per_magnetic_atom": 1.7}]}, "structure": {"cell": {"a": 5.253, "b": 6.526, "c": 5.814, "beta": 90.15}, "sites": [["Sc", "1a", 0, 0, 0], ["Sc", "1a", 0.4954, 0, 0.3687], ["Sc", "2c", 0.0114, 0.2448, 0.5312], ["Sc", "2c", 0.5194, 0.2423, 0.8392], ["Mg", "1b", 0.0131, 0.5, 0.0134], ["Mg", "1b", 0.5207, 0.5, 0.3593], ["O", "1a", 0.1074, 0, 0.3263], ["O", "1a", 0.7593, 0, 0.6783]], "relaxed_in": "r²SCAN", "starting_structure": "a calculated one from the Alexandria database"}, "ground_state": {"method": "r²SCAN", "program": "dft", "energy_above_hull_meV_per_atom": 80}, "notes_on_the_results": {"notes": ["By their coarse meshes of k-points, the list's energies can be several meV off.", "The crystal lies 80 meV per atom above another structure of this formula, one from OQMD in space group Pm-3m.", "The magnetic order is undecided, since the lowest states are too close to rank with confidence. The values are for one of them. The pairs that O bridges at over 140° are Sc–O–Sc at 4.47 Å (177°). DFT often gives a metal weak moments that the real one lacks, so this one's may not be real.", "This is the lowest state found from seven collinear starts. The list's distances and energies, per magnetic atom, are from rougher runs with fewer k-points, on the structure relaxed from parallel spins. With the full k-points, and relaxed only where that promised a gain, the best other state lies 0.7 meV per magnetic atom higher. The atoms that count as magnetic here are 5/6 of the Sc."]}}